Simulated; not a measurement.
{"formula": "Ca4SnS5", "space_group": "I4/mmm", "property": "refractive index and optical absorption", "method": {"name": "r²SCAN by independent particles, moved to HSE06's gap, without excitons, local fields, phonons or spin–orbit coupling", "program": "dft", "known_error": "In our tests on 54 crystals with direct gaps over 1.2 eV, it missed the refractive index measured below the gap by 3% on average, while Abbe numbers were about a quarter too high, and absorption near the edge was often only half the measured."}, "notes": ["Coordinates of k are in the reciprocal axes of the conventional cell."], "caution": "Some of these results are doubtful; see the notes after them.", "values": {"refractive_index_at_long_wavelengths": 2.87, "electronic_permittivity": 8.22, "refractive_index_at_589_nm": 2.91, "refractive_index_at_589_nm_by_polarisation": {"across c": 3.08, "along c": 2.62}, "birefringence_at_long_wavelengths": 0.632, "birefringence_at_589_nm": 0.461, "abbe_number": null, "onset_of_direct_absorption_at_1_per_μm_eV": 0.76, "onset_above_band_gap_eV": 0.0, "onset_of_direct_absorption_at_10_per_μm_eV": 1.74, "direct_absorption_at_589_nm_per_μm": 16, "efficiency_of_an_ideal_solar_cell_0.5_μm_thick_by_direct_absorption_percent": 25.0}, "structure": {"cell": {"a": 4.046, "c": 28.675}, "sites": [["Ca", "4e", 0, 0, 0.2008], ["Ca", "4e", 0, 0, 0.3995], ["Sn", "2a", 0, 0, 0], ["S", "2b", 0, 0, 0.5], ["S", "4e", 0, 0, 0.1016], ["S", "4e", 0, 0, 0.2998]], "relaxed_in": "r²SCAN", "starting_structure": "a calculated one, made by putting other elements into a structure from the Materials Project or the Crystallography Open Database and relaxing it with the learned potential PET-OMat"}, "ground_state": {"method": "r²SCAN", "program": "dft", "energy_above_hull_meV_per_atom": 28, "magnetic_order": "none"}, "notes_on_the_results": {"notes": ["Every transition is moved up by 0.19 eV, which makes the least direct gap 0.76 eV, as in HSE06. That is also its band gap.", "The transition across r²SCAN's least direct gap, at the zone-boundary point k = (0.5, 0, 0.5), is allowed: its Kane energy 2|p|²/m is 2.62 eV, as a mean over polarisations (3.9 across c and 0.00 along c).", "Some polarisation reaches 1 per μm at 0.76 eV, and at 2.40 eV all of them do, a spread of 1.64 eV. By axis, it is first reached at 0.76 eV across c and 2.40 eV along c.", "Up to 8 eV, the mean ε₂, smoothed, has peaks of 2.3 at 0.9 eV, 6.8 at 2.6 eV and 11 at 5.2 eV.", "Light of 589 nm lies above the direct gap, so the index there is the real part of a complex one, which we haven't tested and which can change fast with the wavelength. The mean index doesn't rise from 656 nm to 486, where it is 2.98 and 2.92, so it has no Abbe number.", "Sunlight (AM1.5G) offers 56.8 mA/cm² above the band gap of 0.76 eV, of which a film 500 nm thick on a mirror, with no reflection at its front, absorbs 56.1. With only the radiative loss of a perfect absorber with that gap, a film's efficiency would be 25.0%.", "Spin–orbit coupling, which is left out, narrows the least direct gap by 0.05 eV, and may move the onsets by as much.", "The onsets share the error of HSE06's gap. In our tests on 27 semiconductors to which it gave under 1 eV, HSE06 missed the measured gap by 0.2 eV on average.", "The remaining notes are on the crystal's structure and ground state.", "At its size, the gap in r²SCAN is typically 20 to 40% too narrow, by our tests, and can be under half the real one."]}, "run_times": {"this_property": ["HSE06 single point with band energies (10 atoms, 81 k-points, bands at 4 k-points): 26 s on 16 vCPUs (AMD EPYC).", "r²SCAN single point with independent-particle optics, 2 runs (10 atoms, 81 k-points): 11 s (1 k-point for the optics, 36 empty bands) and 2.1 min (64 empty bands) on 4 vCPUs (AMD EPYC).", "Together these used 16 vCPU-minutes."]}}